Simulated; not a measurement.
{"material": "amorphous Si₇₁Mg₂₉ oxide", "family": "silicate glasses and oxynitrides", "design": {"base": "Si", "second": "Mg", "second_percent": 29, "third": null, "third_percent": 0, "fourth": null, "fourth_percent": 0, "nitrogen": 0}, "nominal_atomic_percent": {"Mg": 10.7, "O": 63.1, "Si": 26.2}, "method": "One cell of this glass, which learned potentials quenched from the melt and DFT then relaxed. One cell's values scatter about the glass's. Springs kept the hot anions from pairing. So fast a quench leaves more disorder than a real glass has, and the composition may really crystallise or unmix. VASP then calculated the cells in r²SCAN+rVV10 at one k-point, without spin. A cell counts as relaxed if no force is over 0.15 eV/Å. A learned potential proposes how the ions follow a strain or a field, and directions in which it slides are pinned. That can leave one cell's modulus a fifth too high. The moduli are Voigt's averages, an upper bound. Neighbours are counted within 1.32 times the cation's usual distance to its three nearest anions, and their means are over the cations. The mean bond length averages each kind of bond's median. The formation energy is from the elements' crystals and molecules, whose runs had their own cutoff and k-meshes, with no correction. The electrons' responses are plain r²SCAN's. The spectrum is of independent electrons on a finer mesh, with the empty bands raised by HSE06's shift. Tauc's line is fitted where α is 30,000 to 200,000 per cm, and no gap is given where it ends well below the cells' lowest transitions. The index is at 633 nm, from ε∞ in a finite field, with that spectrum's dispersion.", "check_against_measurements": {"summary": "Against measurements on dense films and bulk glasses of oxides and oxynitrides, this method's mean error, and its root-mean-square error in a change, were: density 1% low and 5% (45 cases); Young's modulus 18% low and 21% (29 cases); index 1% high and 3% (34 cases); dielectric constant κ 3% low and 37% (76 cases); Tauc gap 13% low and 23% (31 cases, and 1 with no value). Over amorphous materials of all sorts, they were 1% high and 2% for 50 bond lengths, and 1% high and 13% for 53 coordination numbers. No formation energy or thermal conductivity was compared.", "properties": {"density": {"bar": "met", "least_change_taken_as_resolved": "12%"}, "Young's modulus": {"bar": "missed, with an error in a change of 21% (23% among films), against a bar of 11% and 64% for predicting no change", "least_change_taken_as_resolved": "26%"}, "refractive index": {"bar": "missed, with an error in a change of 4.1% among films, against a bar of 3.5% and 19% for predicting no change", "least_change_taken_as_resolved": "7%"}, "dielectric constant κ": {"bar": "missed, with an error in a change of 37% (45% among films), against a bar of 15% and 90% for predicting no change", "least_change_taken_as_resolved": "57%"}, "Tauc gap": {"bar": "missed, with an error in a change of 23%, against a bar of 9% and 39% for predicting no change", "least_change_taken_as_resolved": "26%"}, "mean bond length": {"bar": "missed, with an error in a change of 2.7% among films, against a bar of 2% and 22% for predicting no change", "least_change_taken_as_resolved": "4%"}, "mean coordination number": {"bar": "missed, with an error in a change of 13% (15% among films), against a bar of 10% and 69% for predicting no change", "least_change_taken_as_resolved": "17%"}}}, "atoms_in_the_cell": {"Mg": 11, "O": 63, "Si": 26}, "density_g_per_cm3": 2.489, "youngs_modulus_gpa": 73.644, "mean_coordination": 4.162, "mean_bond_length_angstrom": 1.749, "formation_energy_ev_per_atom": -2.976, "bulk_modulus_gpa": 40.007, "shear_modulus_gpa": 30.86, "failures": [], "structure_from_the_learned_potential": {"cubic_cell_side_angstrom": 11.077, "positions_angstrom": {"Mg": [[5.718, 8.931, 5.709], [9.213, 1.107, 2.427], [3.606, 10.424, 0.862], [8.81, 9.196, 2.108], [4.215, 9.858, 8.737], [1.635, 5.669, 3.902], [5.776, 9.703, 2.773], [5.779, 6.004, 7.678], [10.1, 6.741, 3.387], [9.933, 2.59, 5.485], [8.57, 3.018, 0.519]], "O": [[1.952, 7.267, 2.356], [5.741, 1.824, 10.593], [7.291, 11.053, 6.013], [3.609, 1.922, 3.073], [5.38, 5.967, 5.303], [4.039, 9.594, 6.845], [2.307, 8.657, 4.987], [5.033, 8.591, 10.27], [0.701, 0.35, 10.353], [4.367, 6.286, 8.915], [3.892, 2.665, 8.959], [0.092, 7.155, 0.492], [8.533, 3.488, 9.678], [0.361, 6.836, 4.845], [6.502, 10.261, 8.297], [8.055, 1.311, 8.277], [2.877, 4.955, 5.1], [1.37, 9.412, 0.856], [1.181, 6.12, 9.447], [4.855, 4.15, 6.927], [1.598, 0.965, 7.904], [5.861, 2.717, 1.994], [7.783, 10.48, 3.398], [6.28, 8.018, 3.982], [5.089, 3.636, 4.355], [9.99, 2.848, 1.825], [8.799, 8.893, 7.576], [10.295, 10.888, 1.491], [4.568, 9.976, 4.428], [7.804, 1.349, 1.061], [2.73, 8.274, 9.375], [3.322, 2.382, 0.412], [10.672, 8.485, 2.67], [0.119, 8.434, 8.804], [4.12, 8.85, 1.84], [9.663, 5.902, 9.814], [1.705, 7.257, 7.097], [2.304, 0.091, 5.481], [7.547, 8.357, 9.761], [5.596, 1.54, 7.356], [1.537, 3.217, 2.167], [3.508, 6.733, 0.383], [10.496, 2.139, 8.949], [7.957, 4.939, 0.496], [7.066, 9.312, 1.096], [11.05, 5.081, 2.926], [7.17, 5.602, 8.89], [5.271, 0.198, 1.546], [3.233, 2.293, 6.413], [6.376, 6.886, 0.608], [11.046, 9.045, 6.255], [6.411, 7.896, 7.253], [6.064, 1.281, 4.172], [0.197, 4.53, 0.302], [10.397, 10.804, 8.152], [4.279, 6.454, 2.979], [6.697, 5.562, 2.899], [8.754, 1.584, 4.325], [1.902, 0.602, 1.59], [9.1, 3.357, 6.987], [8.633, 7.051, 2.112], [0.641, 2.134, 5.653], [3.756, 0.158, 10.077]], "Si": [[3.305, 9.907, 5.416], [0.111, 3.922, 1.818], [6.196, 1.407, 1.034], [3.543, 7.376, 1.879], [7.33, 8.775, 8.22], [0.648, 10.902, 0.804], [7.494, 0.571, 4.48], [0.304, 0.799, 8.847], [8.248, 5.122, 9.872], [4.372, 4.634, 5.389], [4.405, 2.649, 7.44], [6.876, 0.573, 7.491], [0.021, 5.908, 10.557], [7.449, 6.128, 1.569], [5.714, 6.542, 3.786], [3.952, 7.294, 10.008], [1.07, 7.945, 5.751], [1.449, 7.507, 8.653], [5.146, 2.366, 3.403], [10.353, 9.275, 7.692], [9.05, 2.608, 8.36], [2.606, 2.075, 1.825], [1.862, 1.404, 6.317], [0.725, 8.112, 1.621], [4.149, 1.729, 10.245], [6.531, 8.367, 11.024]]}}, "structure_relaxed_by_dft": {"cubic_cell_side_angstrom": 11.02, "positions_angstrom": {"Mg": [[5.684, 8.877, 5.678], [9.152, 1.06, 2.419], [3.558, 10.334, 0.86], [8.789, 9.158, 2.078], [4.165, 9.811, 8.693], [1.576, 5.569, 3.888], [5.754, 9.649, 2.75], [5.742, 5.969, 7.617], [10.013, 6.722, 3.418], [9.879, 2.629, 5.441], [8.524, 2.978, 0.516]], "O": [[1.949, 7.179, 2.355], [5.688, 1.827, 10.524], [7.264, 11.002, 5.998], [3.581, 1.914, 3.082], [5.358, 5.948, 5.307], [4.006, 9.566, 6.797], [2.318, 8.596, 4.916], [5.012, 8.534, 10.213], [0.693, 0.344, 10.286], [4.32, 6.238, 8.838], [3.806, 2.654, 8.91], [0.096, 7.156, 0.479], [8.522, 3.474, 9.635], [0.353, 6.773, 4.836], [6.479, 10.21, 8.285], [8.044, 1.32, 8.238], [2.842, 4.944, 5.107], [1.406, 9.376, 0.883], [1.182, 6.08, 9.389], [4.835, 4.129, 6.908], [1.623, 0.917, 7.826], [5.829, 2.709, 1.98], [7.768, 10.434, 3.385], [6.283, 7.975, 3.966], [5.069, 3.643, 4.334], [9.966, 2.768, 1.789], [8.754, 8.84, 7.512], [10.198, 10.773, 1.446], [4.57, 9.932, 4.386], [7.753, 1.313, 1.045], [2.717, 8.243, 9.338], [3.274, 2.392, 0.425], [10.64, 8.446, 2.696], [0.12, 8.4, 8.746], [4.109, 8.775, 1.837], [9.606, 5.903, 9.749], [1.732, 7.236, 7.048], [2.267, 0.09, 5.379], [7.529, 8.29, 9.722], [5.57, 1.537, 7.357], [1.549, 3.284, 2.203], [3.491, 6.662, 0.375], [10.496, 2.167, 8.853], [7.944, 4.907, 0.507], [7.028, 9.274, 1.1], [10.893, 5.032, 2.947], [7.105, 5.557, 8.855], [5.209, 0.194, 1.536], [3.242, 2.262, 6.338], [6.337, 6.837, 0.628], [11.008, 9.015, 6.191], [6.365, 7.855, 7.221], [6.032, 1.277, 4.168], [0.174, 4.524, 0.313], [10.335, 10.77, 8.079], [4.306, 6.376, 2.955], [6.728, 5.511, 2.929], [8.711, 1.603, 4.307], [1.817, 0.65, 1.614], [9.039, 3.403, 6.94], [8.603, 7.046, 2.085], [0.637, 2.155, 5.612], [3.699, 0.154, 10.042]], "Si": [[3.291, 9.863, 5.352], [0.085, 3.901, 1.821], [6.148, 1.392, 1.017], [3.541, 7.295, 1.875], [7.299, 8.723, 8.186], [0.628, 10.845, 0.795], [7.464, 0.577, 4.47], [0.324, 0.8, 8.775], [8.205, 5.099, 9.825], [4.339, 4.617, 5.379], [4.369, 2.632, 7.41], [6.854, 0.574, 7.478], [0.017, 5.898, 10.499], [7.43, 6.089, 1.575], [5.72, 6.495, 3.785], [3.933, 7.239, 9.95], [1.085, 7.901, 5.7], [1.45, 7.471, 8.6], [5.119, 2.36, 3.394], [10.304, 9.237, 7.626], [9.03, 2.623, 8.303], [2.57, 2.095, 1.845], [1.858, 1.392, 6.243], [0.741, 8.068, 1.639], [4.089, 1.728, 10.199], [6.5, 8.317, 10.977]]}}, "run_times": ["melt and quench on the learned potential PET-MAD-S 1.6 (with VASP's single points, to correct its pressure), 6 runs (98 to 100 atoms): 6,763 to 7,329 s each on 4 vCPUs (AMD EPYC).", "r²SCAN+rVV10 relaxation in VASP, 6 runs (98 to 100 atoms): 259 to 435 s each on 16 vCPUs (AMD EPYC).", "r²SCAN response to a field in VASP, 4 runs (98 to 100 atoms): 782 to 1,646 s each on 16 vCPUs (AMD EPYC, Intel Xeon).", "r²SCAN+rVV10 force constants in VASP, 4 runs (98 to 100 atoms): 398 to 797 s each on 16 vCPUs (AMD EPYC, Intel Xeon).", "r²SCAN+rVV10 elastic constants in VASP, 6 runs (98 to 100 atoms): 650 to 932 s each on 16 vCPUs (AMD EPYC, Intel Xeon).", "HSE06 levels in VASP, 4 runs (98 to 100 atoms): 99 to 180 s each on 16 vCPUs (AMD EPYC, Intel Xeon).", "r²SCAN optical spectrum in VASP, 4 runs (98 to 100 atoms): 360 to 503 s each on 16 vCPUs (AMD EPYC).", "r²SCAN response to a field in VASP (again, by damped steps, as the Born charges had missed their sum rule) (100 atoms): 1,748 s on 16 vCPUs (AMD EPYC)."]}